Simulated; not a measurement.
{"formula": "Ga3O3(PO4)", "space_group": "R3m", "property": "point defect", "of": {"defect": "interstitial H"}, "method": {"name": "r²SCAN supercell at one k-point, searched from several starting structures in PBEsol, corrected for its size, and set against HSE06's band edges", "program": "VASP 6.6.1, with our DFT code for the band edges and the permittivity, and pydefect 0.10.1 for the correction", "known_error": "Hydrogen's levels were 0.07 eV from measured ones on average in eight semiconductors, though in wide gaps it came out deep where a shallow state is also seen; formation energies were 0.5 eV off for Schottky and Frenkel pairs, nearly all in halides, and a like calculation of neutral oxygen vacancies was 0.8 eV off."}, "notes": ["Charges from +1 to −1 were calculated, in a supercell of 88 atoms whose images lie 10.2 Å apart. There, at one mean-value k-point, away from Γ, VASP relaxed eleven defect structures with PBEsol, and then, with r²SCAN, the best at each charge that the defect held. A relaxation stops, often at its first step in the second functional, once it is predicted to gain under 4 meV more in the first or 8 meV in the second, and that gain is counted. One that runs out of steps may have up to 50 meV left. The size correction (after Kumagai and Oba) uses a static permittivity of 7.6 to 9.4 by axis.", "Only its likeliest places were calculated, so a lower one may have been missed. Only the nearest neighbours are listed, so longer bonds may be left out. HSE06 often makes so wide a gap too narrow, by a few tenths of an eV or, in the widest, by over 2 eV, so levels may lie further from one edge or both than is given, and one just inside the true gap may be missed. The edges' error also passes into the formation energies of charged states, and of those with a shallow or localised carrier.", "The remaining notes are on the crystal's structure and ground state.", "The gap in r²SCAN is typically 20 to 30% too narrow, by our tests."], "caution": "Some of these results are doubtful; see the notes after them.", "structure": {"cell": {"a": 7.904, "c": 6.739}, "sites": [["Ga", "9b", 0.1299, 0.8701, 0], ["P", "3a", 0, 0, 0.5894], ["O", "3a", 0, 0, 0.8238], ["O", "9b", 0.207, 0.793, 0.772], ["O", "9b", 0.2265, 0.7735, 0.1965]], "relaxed_in": "r²SCAN", "starting_structure": "a measured one from the Crystallography Open Database"}, "values": {"host_band_gap_eV": 5.43, "stable_charges": [1, -1], "transition_levels": [{"charges": "+1/-1", "above_valence_band_eV": 4.44, "below_conduction_band_eV": 0.99}], "formation_energy_with_fermi_level_at_valence_band_top_eV": {"+1": -2.21, "-1": 6.67}, "formation_energy_with_fermi_level_in_mid_gap_eV": 0.5, "growth_for_these_energies": {"favours_the_defect": "most", "chemical_potentials_from_elements_at_0_K_eV": {"H": -0.71}, "in_equilibrium_with": ["H₂ gas at 1000 K and 1 bar"]}}, "ground_state": {"method": "r²SCAN", "program": "our DFT code", "energy_above_hull_meV_per_atom": 0, "magnetic_order": "none"}, "notes_on_the_results": {"notes": ["Aligned by the mean electrostatic potential, HSE06's valence-band top lies 0.85 eV below r²SCAN's, and its conduction-band bottom 0.39 eV above r²SCAN's, whose gap is 4.20 eV with the supercell's settings. Unless it is said below, a deep level stays put while those edges move, so its depth changes by that edge's shift.", "The level (+1/−1) takes more than one electron at once (negative U), and there the charge 0 lies 0.71 eV higher with its electron self-trapped (and its self-interaction taken out).", "At a charge of +1, it has 1 O at 1.00 Å. At a charge of −1, it has 1 P at 1.39 Å.", "These further numbers aren't settled. The distortion that traps the electron costs 1.69 eV, so that its light would peak at 3.46 eV.", "With the Fermi level at the valence-band top, the formation energy is 2.93 eV at a charge of 0. By these runs that charge is never stable.", "H₂ is taken as no richer than at 1000 K and 1 bar, and all else is at 0 K. Steam and hydrogen's other gaseous compounds are counted only as solids at 0 K, so in a crystal that hydrogen reduces easily the true formation energy is higher. With the Fermi level less than 2.21 eV above the valence-band top its energy is below zero, so it would form until it had pushed the Fermi level back."]}, "run_times": {"this_property": ["Our DFT code, r²SCAN single point (11 atoms, 100 k-points): 9 s on 4 vCPUs (AMD EPYC).", "Our DFT code, HSE06 single point with band energies (11 atoms, 54 k-points, bands at 3 k-points): 27 s on 16 vCPUs (AMD EPYC).", "Our DFT code, r²SCAN single point with band energies (11 atoms, 160 k-points, bands at 4 k-points): 14 s on 4 vCPUs (AMD EPYC).", "Our DFT code, r²SCAN DFPT Γ-point phonons, permittivity and Born charges with their ground state (11 atoms, 100 k-points, further k-points of its own for the field's response): 19 s on 16 vCPUs (AMD EPYC).", "pydefect, finite-size charge corrections, 18 runs: 2 to 4 s each on 4 vCPUs (AMD EPYC), summing to 52 s.", "Its runs, timed or not, include those on the perfect crystal, and any on an element, but not those behind its hull of competing phases."]}}